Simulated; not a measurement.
{"material": "Ni₂In₃ on InAlAs₂(110)", "family": "metallic compounds on III–V and II–VI semiconductors", "design": {"semiconductor": "InAlAs2", "face": "(110)", "contact": "Ni2In3"}, "name": "Ni₂In₃ on InAlAs₂(110)", "semiconductor": "InAlAs2", "semiconductor_face": "(110)", "contact": "Ni2In3", "contact_structure": "relaxed from COD 1538148", "contact_space_group": "P-3m1", "spin": "none, so any magnetic order is left out", "terminating_element": null, "segregated_element": null, "method": "Periodic cells of alternating semiconductor and contact, each with two interfaces and its own orientation of the contact, which takes the strain. The learned potential PET-MAD chose each cell's endings and arrangement. Our DFT code then relaxed all but the semiconductor's middle in r²SCAN (PAW, 480 eV). A barrier joins r²SCAN's Fermi level to the bulk's HSE06 band edges through the electrostatic potential in that middle, with spin–orbit coupling in the valence edge. It and the interface energy are means of the cell's two interfaces. The interface energy is against the bulk semiconductor and the strained contact, whose strain energy is the learned potential's, at the chemical potentials given, which are in the middle of any range that is left free, and against the pure element for any added atoms. That with no reservoir has each cell at the potentials that favour it least, of those that the two crystals allow with the difference between the two mixed elements held as given. A relaxation has settled once its forces are under 0.12 eV/Å and the next step promises under 0.03 eV, or once they are under 0.35 eV/Å and two steps have gained under 0.03 eV.", "check_against_measurements": {"summary": "This method failed its comparison with measurements on such contacts. Against 47 published barriers of cleanly laid contacts on III–V crystals, nearly all pure metals and two on an antimony-covered face, it was 0.30 eV off (root mean square), and 0.19 eV too low on average. The difference between two contacts on one crystal was 0.22 eV off, which is worse than the 0.17 eV of predicting none, though the difference between two semiconductors under one metal did beat that. These compounds, the ordered alloys and interface energies are unchecked. So these values are this method's, and aren't known to be a real contact's.", "properties": {}}, "notes": ["with one cell, the barrier is that of the arrangement found, and another search could give a different one", "arsenic's chemical potential is against its layers as r²SCAN relaxed them, which lie much further apart than in grey arsenic", "every interface is clean and at 0 K; the search lets the outer 3 to 4 Å of each crystal mix, which for a reactive metal can take up most or all of the contact, as that may be only 11 Å thick", "the search is short and can miss the lowest arrangement, and the barriers have no image lowering or band bending", "the k-mesh is shifted to leave out the zone's centre, so states at a band's very edge aren't sampled; a negative barrier means that the Fermi level lies in the band, and its size is rough", "VASP supplied the band edges' small steps from the k-mesh to the true extrema, and the spin–orbit shift", "the two mixed elements' chemical potentials differ as the energies of formation of InAs and AlAs do, or as nearly as the contact allows", "InAlAs₂ is an ordered crystal, which stands for the alloy with equal parts"], "electron_barrier_eV": 0.77, "hole_barrier_eV": 0.59, "hse06_band_gap_eV": 1.36, "interface_energy_J_per_m2": 0.81, "interface_energy_with_no_reservoir_J_per_m2": 0.85, "values_are": "means over the cells", "cells_without_a_result": 0, "barrier_standard_error_eV": 0.14, "barrier_standard_error_is": "from the 0.14 eV by which such a contact's cells usually scatter", "chemical_potentials_against_the_elements_eV": {"In": -0.19, "Al": -0.66, "As": -0.56, "Ni": -0.28}, "cells": [{"contact_face": "(10-10)", "contact_strains_percent": [5.4, 0.4], "area_angstrom2": 98.1, "formula": "Al24As52In74Ni29", "electron_barrier_eV": 0.77, "hole_barrier_eV": 0.59, "interface_energy_J_per_m2": 0.81, "k_mesh": [4, 2, 1], "largest_force_eV_per_angstrom": 0.032, "relaxation_settled": true, "thickest_mixed_layer_angstrom": 0.0, "contact_atoms": 75, "contact_atoms_over_3.6_angstrom_from_the_semiconductors": 49, "structure_from_the_learned_potential": {"lattice_angstrom": [[4.156, 5.901, 0.0], [-12.467, 5.901, 0.0], [-1.033, -1.568, 41.529]], "species": ["In", "In", "In", "In", "Ni", "In", "In", "In", "In", "Ni", "Ni", "Ni", "In", "In", "Ni", "In", "Ni", "In", "As", "In", "In", "In", "As", "As", "As", "In", "Al", "As", "As", "Al", "As", "As", "Al", "Al", "As", "In", "As", "As", "In", "As", "In", "In", "Al", "Al", "Al", "Al", "As", "As", "As", "As", "As", "As", "As", "As", "In", "In", "In", "In", "Al", "As", "Al", "As", "Al", "As", "Al", "As", "As", "As", "As", "As", "In", "In", "In", "In", "Al", "As", "Al", "As", "Al", "As", "Al", "As", "As", "As", "As", "As", "In", "In", "In", "In", "Al", "As", "Al", "As", "Al", "As", "Al", "As", "As", "As", "As", "As", "In", "In", "In", "In", "Al", "Al", "Al", "Al", "As", "As", "As", "As", "As", "As", "In", "As", "In", "In", "As", "In", "In", "In", "Ni", "In", "Ni", "Ni", "In", "In", "In", "Ni", "In", "Ni", "In", "In", "In", "Ni", "Ni", "In", "In", "In", "In", "Ni", "Ni", "Ni", "Ni", "In", "In", "In", "In", "In", "In", "In", "In", "Ni", "Ni", "Ni", "Ni", "In", "In", "In", "In", "Ni", "Ni", "Ni", "Ni", "In", "In", "In", "In", "In", "In", "In", "In", "Ni", "Ni", "Ni", "Ni"], "cartesian_positions_angstrom": [[-8.798, 7.387, -17.958], [-3.521, 9.01, -17.816], [-2.537, 4.531, -17.719], [2.642, 5.967, -17.708], [-8.53, 9.782, -16.813], [-5.973, 10.671, -16.709], [-4.816, 6.312, -16.597], [1.4, 3.12, -16.554], [0.37, 7.846, -16.472], [-1.261, 2.502, -16.463], [-2.194, 7.17, -16.459], [-7.507, 5.473, -16.447], [-0.661, 5.182, -15.575], [-6.998, 7.992, -15.651], [-9.474, 7.067, -15.454], [0.277, 0.515, -15.335], [-4.343, 8.915, -15.317], [-5.934, 3.784, -15.184], [-8.421, 5.324, -14.156], [-3.077, 6.981, -14.05], [-2.03, 2.726, -13.858], [-10.15, 8.783, -13.612], [-4.074, 4.498, -13.399], [-8.188, 10.567, -13.298], [0.084, 4.322, -13.238], [-5.917, 9.15, -13.26], [-8.265, 6.018, -11.564], [-2.11, 1.356, -11.545], [-2.118, 7.126, -11.536], [0.003, 5.862, -11.361], [-10.342, 7.316, -11.42], [-6.14, 7.284, -11.412], [-8.302, 11.908, -11.295], [-4.165, 5.751, -11.271], [-8.282, 4.595, -9.484], [-2.135, 8.796, -9.46], [0.003, 4.545, -9.291], [-8.287, 10.504, -9.28], [-2.066, 2.928, -9.421], [-4.193, 4.448, -9.238], [-10.352, 8.895, -9.322], [-6.218, 8.902, -9.327], [-8.294, 5.887, -7.312], [-0.008, 5.917, -7.252], [-4.163, 5.895, -7.247], [-8.306, 11.838, -7.227], [-2.101, 7.252, -7.31], [-2.079, 1.359, -7.293], [-6.228, 7.256, -7.279], [-10.362, 7.249, -7.274], [-8.311, 4.554, -5.194], [-4.156, 4.554, -5.194], [-8.311, 10.455, -5.194], [0.0, 4.554, -5.194], [-6.233, 8.852, -5.194], [-6.233, 2.951, -5.194], [2.078, 2.951, -5.194], [-2.078, 2.951, -5.194], [-8.311, 5.901, -3.117], [-6.233, 7.249, -3.117], [-4.156, 5.901, -3.117], [-2.078, 7.249, -3.117], [4.156, 5.901, -3.117], [-10.389, 7.249, -3.117], [0.0, 5.901, -3.117], [-2.078, 1.348, -3.117], [-8.311, 4.554, -1.039], [-4.156, 4.554, -1.039], [-8.311, 10.455, -1.039], [0.0, 4.554, -1.039], [-6.233, 8.852, -1.039], [-6.233, 2.951, -1.039], [2.078, 2.951, -1.039], [-2.078, 2.951, -1.039], [-8.311, 5.901, 1.039], [-6.233, 7.249, 1.039], [-4.156, 5.901, 1.039], [-2.078, 7.249, 1.039], [4.156, 5.901, 1.039], [-10.389, 7.249, 1.039], [0.0, 5.901, 1.039], [-2.078, 1.348, 1.039], [-8.311, 4.554, 3.117], [-4.156, 4.554, 3.117], [-8.311, 10.455, 3.117], [0.0, 4.554, 3.117], [-6.233, 8.852, 3.117], [-6.233, 2.951, 3.117], [2.078, 2.951, 3.117], [-2.078, 2.951, 3.117], [-8.311, 5.901, 5.194], [-6.233, 7.249, 5.194], [-4.156, 5.901, 5.194], [-2.078, 7.249, 5.194], [4.156, 5.901, 5.194], [-10.389, 7.249, 5.194], [0.0, 5.901, 5.194], [-2.078, 1.348, 5.194], [-4.158, 4.452, 7.116], [0.01, 4.544, 7.253], [-8.327, 10.431, 7.27], [-8.308, 4.601, 7.323], [-6.224, 8.875, 7.285], [-2.128, 8.827, 7.299], [-2.04, 2.909, 7.297], [-10.397, 8.792, 7.381], [-4.243, 5.872, 9.069], [0.011, 5.918, 9.286], [-8.324, 5.993, 9.398], [-8.263, 11.658, 9.411], [-2.169, 7.168, 9.378], [-1.994, 1.285, 9.391], [-6.204, 7.304, 9.392], [-10.439, 7.248, 9.563], [-4.404, 4.094, 10.693], [0.313, 4.397, 11.235], [-2.059, 3.05, 11.381], [-8.303, 10.184, 11.435], [-2.588, 8.701, 11.518], [-5.974, 8.839, 11.589], [-8.378, 4.96, 11.65], [-10.161, 8.284, 12.092], [0.829, 6.527, 12.752], [-4.003, 5.414, 12.792], [-8.97, 6.23, 13.636], [-7.336, 11.282, 13.644], [-3.882, 7.765, 13.76], [-2.835, 2.907, 13.892], [-6.419, 6.896, 13.821], [-0.31, 3.741, 13.991], [-1.29, 8.324, 14.112], [-10.979, 7.824, 14.664], [-7.534, 4.3, 14.92], [-5.886, 9.367, 14.988], [-1.192, 1.021, 15.005], [-8.493, 8.646, 14.964], [-2.252, 5.624, 15.151], [-4.842, 4.913, 15.171], [0.312, 6.41, 15.245], [-3.525, 2.936, 16.402], [-4.604, 7.4, 16.277], [-9.804, 5.915, 16.178], [1.611, 4.337, 16.179], [1.86, 6.764, 17.474], [-3.388, 5.381, 17.531], [-4.4, 9.835, 17.455], [-9.603, 8.315, 17.422], [0.309, 1.675, 17.5], [-0.731, 6.081, 17.679], [-5.943, 4.616, 17.564], [-6.947, 9.065, 17.494], [-1.728, 3.435, 18.799], [-2.78, 7.91, 18.744], [-7.977, 6.448, 18.674], [-9.028, 10.807, 18.676], [0.882, 4.193, 18.762], [-4.303, 2.727, 18.874], [-5.335, 7.148, 18.786], [-10.545, 5.68, 18.702], [-4.075, 5.16, 20.034], [-5.126, 9.584, 19.94], [-10.369, 8.086, 19.947], [1.134, 6.614, 20.036], [-2.827, 3.151, 21.263], [-3.86, 7.608, 21.21], [-9.056, 6.095, 21.113], [2.356, 4.593, 21.208], [-0.199, 3.895, 21.324], [-1.224, 8.306, 21.318], [-6.418, 6.831, 21.25], [-7.496, 11.275, 21.185], [-2.233, 5.693, 22.488], [-7.452, 4.217, 22.424], [-8.512, 8.617, 22.31], [-1.229, 1.229, 22.476], [0.396, 6.416, 22.585], [-4.765, 4.946, 22.555], [-5.851, 9.34, 22.42], [-11.091, 7.902, 22.479]]}, "structure_relaxed_in_r2scan": {"lattice_angstrom": [[4.156, 5.901, 0.0], [-12.467, 5.901, 0.0], [-1.051, -1.588, 41.538]], "species": ["In", "In", "In", "In", "Ni", "In", "In", "In", "In", "Ni", "Ni", "Ni", "In", "In", "Ni", "In", "Ni", "In", "As", "In", "In", "In", "As", "As", "As", "In", "Al", "As", "As", "Al", "As", "As", "Al", "Al", "As", "In", "As", "As", "In", "As", "In", "In", "Al", "Al", "Al", "Al", "As", "As", "As", "As", "As", "As", "As", "As", "In", "In", "In", "In", "Al", "As", "Al", "As", "Al", "As", "Al", "As", "As", "As", "As", "As", "In", "In", "In", "In", "Al", "As", "Al", "As", "Al", "As", "Al", "As", "As", "As", "As", "As", "In", "In", "In", "In", "Al", "As", "Al", "As", "Al", "As", "Al", "As", "As", "As", "As", "As", "In", "In", "In", "In", "Al", "Al", "Al", "Al", "As", "As", "As", "As", "As", "As", "In", "As", "In", "In", "As", "In", "In", "In", "Ni", "In", "Ni", "Ni", "In", "In", "In", "Ni", "In", "Ni", "In", "In", "In", "Ni", "Ni", "In", "In", "In", "In", "Ni", "Ni", "Ni", "Ni", "In", "In", "In", "In", "In", "In", "In", "In", "Ni", "Ni", "Ni", "Ni", "In", "In", "In", "In", "Ni", "Ni", "Ni", "Ni", "In", "In", "In", "In", "In", "In", "In", "In", "Ni", "Ni", "Ni", "Ni"], "cartesian_positions_angstrom": [[-8.813, 7.395, -17.964], [-3.521, 9.008, -17.808], [-2.506, 4.549, -17.722], [2.632, 5.978, -17.704], [-8.519, 9.798, -16.857], [-5.987, 10.667, -16.731], [-4.809, 6.335, -16.59], [1.41, 3.136, -16.549], [0.374, 7.878, -16.502], [-1.258, 2.489, -16.463], [-2.171, 7.153, -16.49], [-7.551, 5.486, -16.43], [-0.607, 5.168, -15.601], [-7.015, 8.007, -15.67], [-9.494, 7.036, -15.454], [0.271, 0.501, -15.336], [-4.353, 8.966, -15.304], [-5.938, 3.784, -15.192], [-8.404, 5.304, -14.127], [-3.055, 6.974, -14.075], [-2.014, 2.732, -13.879], [-10.183, 8.747, -13.61], [-4.08, 4.505, -13.394], [-8.233, 10.533, -13.293], [0.086, 4.318, -13.233], [-5.933, 9.173, -13.25], [-8.261, 6.016, -11.567], [-2.113, 1.368, -11.538], [-2.116, 7.138, -11.537], [0.005, 5.865, -11.364], [-10.349, 7.296, -11.404], [-6.137, 7.285, -11.415], [-8.315, 11.891, -11.295], [-4.156, 5.761, -11.266], [-8.28, 4.594, -9.481], [-2.129, 8.795, -9.466], [0.004, 4.545, -9.291], [-8.29, 10.494, -9.274], [-2.071, 2.937, -9.427], [-4.196, 4.454, -9.23], [-10.357, 8.891, -9.328], [-6.216, 8.898, -9.332], [-8.296, 5.894, -7.312], [-0.007, 5.916, -7.254], [-4.161, 5.897, -7.245], [-8.31, 11.837, -7.228], [-2.099, 7.259, -7.312], [-2.081, 1.368, -7.297], [-6.226, 7.263, -7.281], [-10.368, 7.254, -7.273], [-8.311, 4.554, -5.194], [-4.156, 4.554, -5.194], [-8.311, 10.455, -5.194], [0.0, 4.554, -5.194], [-6.233, 8.852, -5.194], [-6.233, 2.951, -5.194], [2.078, 2.951, -5.194], [-2.078, 2.951, -5.194], [-8.311, 5.901, -3.117], [-6.233, 7.249, -3.117], [-4.156, 5.901, -3.117], [-2.078, 7.249, -3.117], [4.156, 5.901, -3.117], [-10.389, 7.249, -3.117], [0.0, 5.901, -3.117], [-2.078, 1.348, -3.117], [-8.311, 4.554, -1.039], [-4.156, 4.554, -1.039], [-8.311, 10.455, -1.039], [0.0, 4.554, -1.039], [-6.233, 8.852, -1.039], [-6.233, 2.951, -1.039], [2.078, 2.951, -1.039], [-2.078, 2.951, -1.039], [-8.311, 5.901, 1.039], [-6.233, 7.249, 1.039], [-4.156, 5.901, 1.039], [-2.078, 7.249, 1.039], [4.156, 5.901, 1.039], [-10.389, 7.249, 1.039], [0.0, 5.901, 1.039], [-2.078, 1.348, 1.039], [-8.311, 4.554, 3.117], [-4.156, 4.554, 3.117], [-8.311, 10.455, 3.117], [0.0, 4.554, 3.117], [-6.233, 8.852, 3.117], [-6.233, 2.951, 3.117], [2.078, 2.951, 3.117], [-2.078, 2.951, 3.117], [-8.311, 5.901, 5.194], [-6.233, 7.249, 5.194], [-4.156, 5.901, 5.194], [-2.078, 7.249, 5.194], [4.156, 5.901, 5.194], [-10.389, 7.249, 5.194], [0.0, 5.901, 5.194], [-2.078, 1.348, 5.194], [-4.156, 4.452, 7.115], [0.011, 4.546, 7.249], [-8.325, 10.43, 7.267], [-8.308, 4.594, 7.31], [-6.225, 8.877, 7.276], [-2.124, 8.829, 7.294], [-2.039, 2.911, 7.3], [-10.399, 8.796, 7.381], [-4.241, 5.881, 9.066], [0.007, 5.921, 9.286], [-8.32, 5.986, 9.387], [-8.26, 11.657, 9.413], [-2.171, 7.18, 9.361], [-1.994, 1.28, 9.373], [-6.21, 7.307, 9.37], [-10.433, 7.251, 9.551], [-4.39, 4.081, 10.66], [0.305, 4.376, 11.205], [-2.068, 3.031, 11.384], [-8.308, 10.182, 11.447], [-2.564, 8.715, 11.521], [-5.971, 8.841, 11.572], [-8.374, 4.942, 11.618], [-10.16, 8.27, 12.11], [0.794, 6.498, 12.774], [-4.033, 5.357, 12.81], [-8.947, 6.2, 13.642], [-7.318, 11.282, 13.664], [-3.861, 7.748, 13.744], [-2.843, 2.899, 13.896], [-6.402, 6.922, 13.837], [-0.321, 3.733, 14.009], [-1.287, 8.335, 14.144], [-10.994, 7.823, 14.679], [-7.537, 4.295, 14.917], [-5.9, 9.381, 15.024], [-1.206, 1.031, 15.013], [-8.494, 8.603, 14.979], [-2.268, 5.641, 15.15], [-4.847, 4.903, 15.186], [0.3, 6.399, 15.273], [-3.501, 2.936, 16.402], [-4.603, 7.402, 16.277], [-9.797, 5.916, 16.179], [1.608, 4.325, 16.175], [1.856, 6.756, 17.482], [-3.402, 5.373, 17.539], [-4.403, 9.833, 17.466], [-9.617, 8.303, 17.428], [0.31, 1.654, 17.5], [-0.742, 6.093, 17.694], [-5.945, 4.61, 17.572], [-6.957, 9.065, 17.508], [-1.722, 3.444, 18.796], [-2.784, 7.91, 18.761], [-7.977, 6.44, 18.678], [-9.032, 10.799, 18.68], [0.877, 4.196, 18.768], [-4.296, 2.728, 18.871], [-5.33, 7.141, 18.78], [-10.551, 5.661, 18.7], [-4.067, 5.165, 20.048], [-5.137, 9.582, 19.946], [-10.373, 8.082, 19.943], [1.144, 6.617, 20.042], [-2.821, 3.143, 21.266], [-3.863, 7.631, 21.23], [-9.073, 6.093, 21.112], [2.355, 4.587, 21.219], [-0.204, 3.889, 21.326], [-1.218, 8.299, 21.32], [-6.417, 6.828, 21.254], [-7.507, 11.278, 21.187], [-2.242, 5.702, 22.483], [-7.448, 4.21, 22.422], [-8.509, 8.608, 22.288], [-1.232, 1.22, 22.492], [0.4, 6.408, 22.566], [-4.788, 4.937, 22.562], [-5.833, 9.329, 22.431], [-11.09, 7.906, 22.476]]}}], "run_times": ["structure search with the learned potential PET-MAD (179 atoms): 1,059 s on 16 vCPUs (AMD EPYC).", "r²SCAN relaxation in our DFT code (179 atoms): 190 s on 60 vCPUs (Intel Xeon).", "r²SCAN single point in our DFT code (179 atoms): 614 s on 60 vCPUs (Intel Xeon)."]}